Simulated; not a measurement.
{"formula": "MgHf4Se8", "space_group": "C2/m", "property": "relaxed structure and formation energy", "method": {"name": "r²SCAN", "program": "dft", "known_error": "On compounds other than oxides and halides in our tests, it missed measured formation enthalpies by 0.06 eV per atom and volumes by 1.6% on average. Its competing phases and elements may have used any of our builds. Put on one zero, their energies agreed within 0.13 meV per atom in nine of ten, but about one magnetic run in fifty ended in another state."}, "notes": ["A learned potential took the relaxation's first steps, and DFT finished it. No distortion of lower symmetry was looked for, except any that an order of spins or orbitals brings, so the crystal may be unstable against one.", "The values with spin–orbit coupling rest on a further run, with no atom moved. All the others leave it out.", "The hull is built from a list of measured and predicted phases of these elements, in the same method. Most of those were relaxed by a learned potential and then loosely by DFT, which in a few left the potential's cell as it was.", "In our tests the cohesive energies of 22 transition metals missed by 0.4 eV per atom on average, and a compound carries its elements' errors in proportion.", "The states at the Fermi level are averaged over about 0.1 eV.", "A label such as Hf1 counts that element's sites, in the structure's order.", "The formation energy is relative to hcp Mg, hcp Hf and trigonal Se.", "Our list of phases has no other structure of this formula, so none was compared."], "values": {"formation_energy_eV_per_atom": -1.501, "energy_above_hull_meV_per_atom": 6, "cohesive_energy_eV_per_atom": 5.15, "band_gap_eV": 0.0, "states_at_fermi_level_per_eV_per_atom": 0.33, "unenhanced_sommerfeld_coefficient_mJ_per_K2_per_mol_of_atoms": 0.78, "density_g_per_cm3": 7.24, "volume_Å3_per_atom": 24.17, "magnetic_order": "none", "formation_energy_with_spin_orbit_eV_per_atom": -1.498, "band_gap_with_spin_orbit_eV": 0.0, "states_at_fermi_level_with_spin_orbit_per_eV_per_atom": 0.33, "dimensions_of_bonding": 3, "is_polar": false, "nearest_neighbours_Å": {"Hf–Se": 2.63, "Mg–Se": 2.71}, "neighbours": {"Mg": "6 Se (4 at 2.71 and 2 at 2.72 Å) [MgSe₆ octahedron, angles 86 to 94°]", "Hf1": "6 Se (2 at 2.65, 2 at 2.69 and 2 at 2.70 Å) [HfSe₆ octahedron, angles 88 to 95°]", "Hf2": "6 Se at 2.63 to 2.73 Å [HfSe₆ octahedron, angles 86 to 94°]", "Se1": "3 Hf (2 at 2.70 and 1 at 2.73 Å) and 1 Mg at 2.72 Å", "Se2": "3 Hf (1 at 2.63 and 2 at 2.65 Å)", "Se3": "3 Hf (1 at 2.67, 1 at 2.69 and 1 at 2.72 Å) and 1 Mg at 2.71 Å"}, "shortest_distances_of_other_pairs_Å": {"Mg–Hf": 3.34, "Hf–Hf": 3.59}, "lowest_mixture_of_other_formulas": [{"formula": "HfSe2", "space_group": "P-3m1", "share_of_atoms": 0.692, "formation_energy_eV_per_atom": -1.554, "structure_is_from": "the Materials Project"}, {"formula": "HfSe", "space_group": "P-6m2", "share_of_atoms": 0.154, "formation_energy_eV_per_atom": -1.331, "structure_is_by_analogy": true}, {"formula": "MgSe", "space_group": "P6_3mc", "share_of_atoms": 0.154, "formation_energy_eV_per_atom": -1.473, "structure_is_from": "the Materials Project"}], "energy_above_that_mixture_meV_per_atom": 6}, "structure": {"cell": {"a": 12.924, "b": 7.48, "c": 9.118, "beta": 134.52}, "sites": [["Mg", "2a", 0, 0, 0], ["Hf", "4h", 0, 0.2599, 0.5], ["Hf", "4i", 0.2599, 0, 0.513], ["Se", "4i", 0.0334, 0, 0.7365], ["Se", "4i", 0.4572, 0, 0.2479], ["Se", "8j", 0.2107, 0.2483, 0.2515]], "relaxed_in": "r²SCAN", "before_relaxation": {"source": "a calculated one from the Alexandria database", "space_group": "C2/m", "cell": {"a": 12.934, "b": 7.478, "c": 9.187, "beta": 134.21}, "sites": [["Mg", "2a", 0, 0, 0], ["Hf", "4h", 0, 0.2602, 0.5], ["Hf", "4i", 0.2584, 0, 0.5097], ["Se", "4i", 0.0343, 0, 0.7368], ["Se", "4i", 0.4581, 0, 0.2491], ["Se", "8j", 0.2109, 0.2499, 0.2517]]}}, "notes_on_the_results": {"notes": ["Through its 6 Se, Mg shares faces with 2 Hf, and corners with 12 Hf. Through its 6 Se, Hf1 shares edges with 6 Hf, and corners with 4 Mg. Through its 6 Se, Hf2 shares a face with 1 Mg, edges with 6 Hf, and corners with 2 Mg.", "The MgSe in the mixture lies 11 meV per atom below a measured form, which is in space group Fm-3m (COD 9008673).", "The relaxed crystal is itself among the listed phases, one from Alexandria.", "No lower state came from starting with parallel or opposed spins."]}, "run_times": {"relaxation_and_ground_state": ["The learned potential PET-MAD, first guess at the structure, which DFT may not use (13 atoms): 16 s on 4 vCPUs (Intel Xeon).", "r²SCAN single point, 2 runs (13 atoms): 10 s (96 k-points, light settings) and 12 s (3×3×3 k-mesh, spin-polarised) on 4 vCPUs (AMD EPYC).", "r²SCAN single point, 9 runs: from 12 s to 24 s (both of those: 13 atoms, 96 k-points, spin-polarised, light settings) on 16 vCPUs (AMD EPYC), summing to 2.5 min.", "r²SCAN relaxation (13 atoms, 5×5×5 k-mesh, 5 steps): 14 s on 16 vCPUs (AMD EPYC).", "r²SCAN single point with band energies (13 atoms, 144 k-points, bands at 220 k-points): 22 s on 16 vCPUs (AMD EPYC).", "r²SCAN single point with density of states (13 atoms, 4×4×4 k-mesh, 8×8×8 k-mesh for the density of states): 18 s on 16 vCPUs (AMD EPYC).", "r²SCAN+SOC single point with density of states (13 atoms, 4×4×4 k-mesh, 8×8×8 k-mesh for the density of states): 64 s on 16 vCPUs (AMD EPYC).", "Together these used 73 vCPU-minutes."]}}